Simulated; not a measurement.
{"formula": "GdY15O24", "space_group": "C2", "property": "surface energy and band edges", "of": {"face": "(1 1 0)", "terminations": ["YO3, with 2 Y at 0.17 Å beneath it as cut", "YO2, with Y2O2 at 0.27 Å, YO2 at 0.54 Å and Y at 1.90 Å beneath it as cut"]}, "method": {"name": "r²SCAN on a slab, with HSE06 for the band edges that are marked so", "program": "dft", "known_error": "Magnets with a gap are untested, and on ten faces of other crystals ionisation energies were on average 0.8 eV too low in r²SCAN and 0.4 eV off in HSE06, and up to 1.7 and 1.1 too low."}, "notes": ["The slab was started in the crystal's magnetic order, and no other was tried at the face.", "The band edges are the crystal's own, and leave out the face's states in the gap, which either side may hold.", "The moments are sizes, for each element's outermost atoms, however deep those lie. Each is within a sphere whose radius is about 0.4 of its atom's shortest bond, so a change in that bond at the face changes the value by that alone.", "The cut breaks 15.0 Y–O (2.25 to 2.34 Å) bonds per nm², for the two new faces together.", "The slab's two sides differ, so its energy and stress are their means, and any pair of numbers is in the order of the terminations.", "The slab's atoms weren't shaken in DFT, so any distortion that orders the orbitals at the face may have been missed. In our tests with a U on six faces whose ions have a choice of orbitals, shaking lowered two surface energies, by 12 and 23%.", "The slab is bare and stoichiometric. A learned potential (PET-OMat, with Tb for Gd) chose its cut and starting positions, from which r²SCAN relaxed it, with its middle held. A reconstruction may have been missed.", "The remaining notes are on the crystal's structure and ground state.", "The gap in r²SCAN is typically 20 to 30% too narrow, by our tests.", "r²SCAN can choose the wrong magnetic order, or give one to a crystal that really has none."], "caution": "Some of these results are doubtful; see the notes after them.", "structure": {"cell": {"a": 15.011, "b": 10.625, "c": 10.62, "beta": 134.96}, "sites": [["Gd", "2a", 0, -0.0004, 0], ["Y", "2a", 0, 0.5005, 0], ["Y", "2b", 0, 0.4352, 0.5], ["Y", "2b", 0, 0.9353, 0.5], ["Y", "4c", 0.0329, 0.2183, 0.7827], ["Y", "4c", 0.0325, 0.7172, 0.283], ["Y", "4c", 0.2494, 0.2171, 0.7489], ["Y", "4c", 0.2494, 0.4675, 0.5315], ["Y", "4c", 0.2498, 0.4679, 0.0327], ["Y", "4c", 0.2496, 0.7183, 0.7494], ["O", "4c", 0.1091, 0.0878, 0.7074], ["O", "4c", 0.1093, 0.3479, 0.0111], ["O", "4c", 0.1092, 0.5879, 0.5111], ["O", "4c", 0.1108, 0.8459, 0.2106], ["O", "4c", 0.1194, 0.3164, 0.4789], ["O", "4c", 0.1202, 0.6197, 0.9797], ["O", "4c", 0.12, 0.8165, 0.7607], ["O", "4c", 0.1213, 0.1201, 0.264], ["O", "4c", 0.1521, 0.3586, 0.7819], ["O", "4c", 0.1514, 0.5764, 0.2813], ["O", "4c", 0.1515, 0.8585, 0.5218], ["O", "4c", 0.1532, 0.0789, 0.0223]], "relaxed_in": "r²SCAN", "starting_structure": "a guess, made by putting other elements into another crystal's structure, and relaxing or resizing it with learned potentials", "slab": {"atoms": 120, "thickness_A": 22.5, "surface_cell": {"a": 9.2, "b": 9.2, "gamma": 70.5}}}, "values": {"mean_surface_energy_J_per_m2": 1.34, "ionisation_energy_eV": [5.05, 5.19], "electron_affinity_eV": [0.54, 0.68], "ionisation_energy_hse06_eV": [5.8, 5.92], "electron_affinity_hse06_eV": [0.21, 0.33], "filled_surface_states_above_valence_top_eV": 0.28, "empty_surface_states_below_conduction_bottom_eV": 0.7, "mean_tensile_surface_stress_averaged_over_directions_N_per_m": 0.3, "outer_atoms_move_out_from_slab_middle_A": [{"Y": -0.21, "O": -0.07}, {"O": -0.06, "Y": -0.21}], "moment_within_spheres_of_topmost_atoms_μB": [{"Gd": 6.83}, {"Gd": 6.85}], "their_moment_within_spheres_in_the_crystal_μB": [{"Gd": 6.85}, {"Gd": 6.85}]}, "ground_state": {"method": "r²SCAN", "program": "dft", "energy_above_hull_meV_per_atom": 0, "magnetic_order": "ferromagnetic", "kind_of_order_is_decided_in_this_method": false}, "notes_on_the_results": {"notes": ["The lowest of the face's empty states lies only 1.24 eV under the lower of the two vacuum levels. If it's on that side, it may reach well outside the face.", "Another cut of this face gives 1.34 J/m², as the mean of its two sides.", "The remaining notes are on the crystal's structure and ground state.", "The magnetic order is undecided, since the lowest states are too close to rank with confidence. The spins lie 9.2 Å or more apart and hardly couple, so they would be paramagnetic at all but the lowest temperatures."]}, "run_times": {"this_property": ["The learned potential PET-OMat, first guess at the structure, which DFT may not use (40 atoms): 9 s on 4 vCPUs (AMD EPYC).", "The learned potential PET-OMat, screening and relaxations of candidate slabs, 4 runs: from 66 s (at most 96 atoms, 1 face) to 5.2 min (at most 96 atoms, 7 faces) on 16 vCPUs, summing to 12 min.", "r²SCAN single point, 23 runs (spin-polarised): from 37 s (40 atoms, 32 k-points) to 8.1 min (240 atoms, 4 k-points, cell with vacuum) on 16 vCPUs (AMD EPYC), summing to 58 min.", "r²SCAN relaxation in a fixed cell, 9 runs (4 k-points, spin-polarised, cell with vacuum): from 77 s (80 atoms, 4 steps) to 3.3 min (160 atoms, 4 steps) on 16 vCPUs (AMD EPYC), summing to 18 min.", "r²SCAN relaxation in a fixed cell (240 atoms, 4 k-points, spin-polarised, cell with vacuum, 5 steps): 6.7 min on 32 vCPUs (AMD EPYC).", "r²SCAN single point with band energies, 7 runs (spin-polarised): from 15 s (40 atoms, 2×2×2 k-mesh, bands at 1 k-point) to 26 min (240 atoms, 4 k-points, bands at 14 k-points, cell with vacuum) on 16 vCPUs, summing to 51 min.", "HSE06 single point with band energies (40 atoms, 2×2×2 k-mesh, bands at 3 k-points, spin-polarised): 2.0 min on 16 vCPUs (AMD EPYC).", "HSE06 single point, 5 runs (spin-polarised, cell with vacuum): from 3.2 min (80 atoms, 4 k-points) to 5.3 min (160 atoms, 1 k-point) on 16 vCPUs (AMD EPYC), summing to 22 min.", "Together these used 47 vCPU-hours.", "These runs were for 5 cuts of its faces together."]}}